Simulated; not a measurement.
{"title": "A matched pair for the selective deposition of Al₂O₃: AlMe₂(OiPr), with no inhibitor, on Cu(111) and on Si₃N₄", "precursor": "AlMe₂(OiPr) [isopropoxodimethylaluminium]", "series": ["Selective deposition: each precursor, with no inhibitor, on two surfaces. The first is bare Cu(111), and the second is amorphous Si₃N₄ with 4.3 NH₂ and 4.3 NH per nm²", "Selective deposition: AlMe₂(OiPr) [isopropoxodimethylaluminium], with no inhibitor, on two surfaces. The first is bare Cu(111), and the second is each member in turn"], "method": "Plane-wave PAW DFT, on periodic slabs. Learned potentials quenched any glass and proposed the poses and paths, and r²SCAN+rVV10 refined the lowest, so it gives the structures, bond lengths and charges. The other functionals' energies are single points on those structures, with hybrids only where the slab has a gap. A lower pose or path may exist, and only a few sorts of first reaction were searched.", "known_errors": "Such calculations failed our test of whether they predict a measured selectivity. A kinetic rule, which we fixed beforehand, turned their energies into a call of growth on one surface, on the other, or with no selectivity. It was right for 22 of 50 published cases (44%), where always saying “no selectivity” is right for 25. Of the 25 selective cases it got 6 and had 3 backwards, and it called 9 of the other 25 selective. Where all the functionals agreed it was right for 19 of 38. On 24 further cases it got 11, as does that same guess. This tests the slabs, the energies and that rule together, and says nothing of any one energy's accuracy. The simpler comparisons of rates that are given here weren't tested themselves, and neither they nor the methods' agreement should be read as a forecast of whether or where a film grows. Each surface is one small, ideal patch, which is taken to stay as it is. A rate is that of the most reactive site that was found, however scarce, so a face with few such sites can seem as reactive as one with many. Steps, grain boundaries, dirt, later reactions, the precursor's decomposition in the gas and the growth of nuclei are left out, so a ratio of first steps' rates isn't a film's selectivity. This method's transition states missed our check against measurements: r²SCAN+rVV10 put 18 of 19, mostly of small molecules on silicon and metals, lower against the gas than experiments do, and was off by 0.38 eV on average (76% of their mean size, or 3.7 decades in a rate at 250 °C), and rev-vdW-DF2 by 0.30 eV (59%). A second check judged r²SCAN+rVV10's mean errors by pass marks that we fixed beforehand. Its measurements are mostly of small molecules, and its desorptions mostly of weakly bound ones, near 200 K. The 55 free-energy barriers to desorption from metals were 22% off, mostly too high, which passes, but is no better than guessing one value for all (rev-vdW-DF2 was 30% off, mostly too low, and misses). Without Au and Ag r²SCAN+rVV10's error is 32%, which would miss. The 31 on bare oxides and graphite were 18% off, which passes (rev-vdW-DF2 was 29% off, and misses). The 20 prefactors of desorption were 1.5 decades off, mostly too high, which only just passes, but is no better than guessing one value for all. The 16 free-energy barriers to a first reaction on metals were 26% off, mostly too low, which misses (rev-vdW-DF2 was 26% off, mostly too low, and misses). The 14 free-energy barriers to a layer's decomposition on metals were 51% off, mostly too high, which misses, and is no better than guessing one value for all (rev-vdW-DF2 was 50% off, and misses). The worst was four times too high, in a perfect layer that left its fragments no free site, and 3 more layers gave no value. The 10 chances that a precursor reacts at a collision were 4.2 decades off, too high in 8, which misses, and is no better than guessing one value for all (rev-vdW-DF2 was 4.0 decades off, too high in 8, and misses). About half of those references are our estimates from the dose that saturates a face, whereas the calculation is for its best site. The 12 chances that H₂ or CH₄ reacts at a collision with a metal were 1.6 decades off, too high in 12, which passes (rev-vdW-DF2 was 1.0 decades off, too high in 10, and passes). The 43 full layers' densities were 27% off, which misses. On metals the outcome was right for 42 of 43 molecules that react on heating, and 18 of 27 that leave whole, which misses. Another 5 of its slowest cases hadn't ended. No rate was checked for a precursor of Mo, Ru or Hf, on a native oxide, or for any precursor on a layer. The Si₃N₄ slab isn't in its lowest form. The values here count from the slab as it was prepared, unless they say otherwise.", "definitions": "Energies are electronic ones, in eV, with no zero-point term. A binding energy, a top and a reaction energy count from the surface and the molecule apart, and are negative where they lie lower. A reaction's top is its highest saddle, or what stands in for one, and its products may lie higher still. Its barrier is that top above the whole molecule's bound state, as it's given. No barrier was searched between that state and the gas or a path's start, so the desorption barrier is taken as the binding's size. A reaction's values are those of the site where its path was followed, and its product may lie lower at another. A table of the fastest reaction's rates takes each method's own fastest at each temperature. A star marks what is bound to the surface, and ·H a molecule or ligand that has taken up a hydrogen.", "rates": {"about": "Rates are by transition-state theory, from each named method's energies on r²SCAN+rVV10's structures, with a value for each temperature. The spread is the range of the methods' logarithms. rev-vdW-DF2 and optB88-vdW are close kin, so their agreement shows little. Gases are ideal, with their translation, rigid rotation, symmetry number and spin. Calculated vibrations are r²SCAN+rVV10's harmonic ones, of the whole molecule and of the surface's light atoms that it engages. A small imaginary one counts as real, and any under 50 cm⁻¹ is raised to that. Estimated vibrations come from a rule of ours, which turns a gas's rigid motions into soft vibrations and is fitted to calculated ones, so their prefactors are only typical ones. On 919 calculated states, most of them outside that fit, it misses the free energy's thermal part by 12% on average (about 13-fold in a rate at 280 °C), and by far more with bulky ligands, so it's shifted to match a like calculated state where there is one. Every site is taken to cover 0.2 nm², to match the calculated one, to ignore its neighbours and to trap each molecule that strikes it while it's empty. Desorption follows from that by detailed balance. “At once” marks a constant over kT/h, about 10¹³ s⁻¹, where this theory fails and no spread is given. A reaction's rate is how fast an unreacted site is converted for good, if that were its only reaction. A product can fall back until its by-product leaves, or until a further step uses it up, which is assumed to take a second. Only the time that a site spends unreacted is counted, so a rate can exceed that step's. An H atom that splits off an arriving molecule on a metal is assumed not to return. The rate includes the wait for a molecule, so it can't exceed the collisions, and methods that all reach that limit may still differ on the barrier. Tunnelling, other conformers and a weakly bound molecule's free gliding are left out, so the spread isn't the whole error. These are single steps on an ideal face, and not rates of growth.", "celsius": [150, 250, 350], "pressures_Pa": {"precursor": 10}}, "surfaces": {"Cu(111)": {"is": "bare Cu(111)", "work_function_eV": {"r²SCAN+rVV10": 4.93}}, "Si₃N₄": {"is": "amorphous Si₃N₄ with 4.3 NH₂ and 4.3 NH per nm²", "note": "This is one patch of 1.2 nm² of one glass, whose sites differ from each other and from other patches'. Its top has tetrahedra that share an edge, which may be unusually reactive.", "slab's_band_edges_from_the_vacuum_eV": {"r²SCAN+rVV10": {"highest_filled": -4.53, "lowest_empty": -0.76}, "HSE06-D3(BJ)": {"highest_filled": -5.15, "lowest_empty": -0.75}}}}, "precursor_on_the_clean_surfaces": {"Cu(111)": {"cell": "0.88 nm², 64 atoms before the gas, 4×4 k-points and 540 eV", "whole_molecule": {"held_by": "1 bond between its O and the face's Cu and 3 bonds between its Al and the face's Cu", "shortest_distances_Å": {"its O to the face's Cu": 2.02, "its Al to the face's Cu": 2.65}, "its_most_stretched_bond": "Al–O, by 6%", "bader_charge_of_the_bound_molecule_e": 0.03, "binding_energy_eV": {"r²SCAN+rVV10": -1.56, "rev-vdW-DF2": -1.14, "optB88-vdW": -1.29, "spread": "0.42 eV (27%)"}, "vibrations": "calculated", "desorption": {"log10_prefactor_per_second_at_250_C": 18.3, "log10_rate_constant_per_second": {"r²SCAN+rVV10": [0.4, 3.8, 6.1], "rev-vdW-DF2": [5.3, 7.8, 9.5], "optB88-vdW": [3.6, 6.4, 8.3], "spread": [4.9, 4.0, 3.4]}}}, "fastest_reaction_by_r²SCAN+rVV10_at_250_C": {"equation": "AlMe₂(OiPr) → C₅H₁₂AlO* + H*, by C–H scission", "doubts": ["Some of these results are doubtful; see the notes after them."], "sort": "scission of one of its C–H bonds", "lengths_at_its_top_Å": {"C–H, parting": 1.71}, "bader_charge_of_the_gas's_atoms_at_its_end_e": 0.25, "barrier_eV": {"r²SCAN+rVV10": 0.81, "rev-vdW-DF2": 0.79, "optB88-vdW": 0.86, "spread": "0.07 eV (9%)"}, "top_eV": {"r²SCAN+rVV10": -0.74, "rev-vdW-DF2": -0.35, "optB88-vdW": -0.43, "spread": "0.39 eV (53%)"}, "reaction_energy_eV": {"r²SCAN+rVV10": -0.97, "rev-vdW-DF2": -0.57, "optB88-vdW": -0.64, "spread": "0.40 eV (41%)"}, "vibrations": "calculated", "log10_prefactor_per_second_at_250_C": 12.8, "notes_on_the_results": {"doubts": ["By r²SCAN+rVV10 at 250 °C its H could return within a second, so its rate holds only if that H is carried off."]}}, "log10_rate_of_the_fastest_reaction_per_site_per_second": {"r²SCAN+rVV10": [4.3, 4.3, 4.3], "rev-vdW-DF2": [3.9, 3.1, 2.4], "optB88-vdW": [4.0, 3.7, 3.0], "spread": [0.4, 1.2, 1.9]}, "other_reactions": [{"equation": "AlMe₂(OiPr) → AlMe(OiPr)* + Me*", "r²SCAN+rVV10": {"top_eV": -1.24, "reaction_energy_eV": -1.48}, "notes_on_the_results": {"doubts": ["At 250 °C its product mostly falls back."]}}, {"equation": "AlMe₂(OiPr) → AlMe₂* + OiPr*", "r²SCAN+rVV10": {"top_eV": -0.79, "reaction_energy_eV": -0.96}, "notes_on_the_results": {"doubts": ["At 250 °C its product mostly falls back."]}}]}, "Si₃N₄": {"cell": "1.16 nm², 105 atoms before the gas, 1×1 k-points and 540 eV", "whole_molecule": {"held_by": "1 bond between its Al and the face's N and 2 hydrogen bonds between its O and the face's H", "shortest_distances_Å": {"its Al to the face's N": 2.02, "its O to the face's H": 2.04}, "its_most_stretched_bond": "Al–O, by 4%", "bader_charge_of_the_bound_molecule_e": 0.0, "binding_energy_eV": {"r²SCAN+rVV10": -1.98, "rev-vdW-DF2": -1.76, "optB88-vdW": -1.99, "HSE06-D3(BJ)": -2.11, "ωB97M-V": -2.0, "spread": "0.35 eV (18%)"}, "vibrations": "calculated", "desorption": {"log10_prefactor_per_second_at_250_C": 20.4, "log10_rate_constant_per_second": {"r²SCAN+rVV10": [-1.9, 2.3, 5.2], "rev-vdW-DF2": [0.7, 4.5, 7.0], "optB88-vdW": [-2.1, 2.2, 5.1], "HSE06-D3(BJ)": [-3.4, 1.1, 4.2], "ωB97M-V": [-2.2, 2.2, 5.1], "spread": [4.1, 3.4, 2.8]}}}, "fastest_reaction_by_r²SCAN+rVV10_at_250_C": {"equation": "N–H* + AlMe₂(OiPr) → N–AlMe₂* + iPrOH", "doubts": ["Some of these results are doubtful; see the notes after them."], "sort": "exchange of its OiPr with the face's N–H", "lengths_at_its_top_Å": {"N–H, parting": 1.42, "H–N, forming": 1.25, "N–Al, forming": 1.95}, "barrier_eV": {"r²SCAN+rVV10": 0.66, "rev-vdW-DF2": 0.62, "optB88-vdW": 0.68, "HSE06-D3(BJ)": 0.7, "ωB97M-V": 0.82, "spread": "0.20 eV (30%)"}, "top_eV": {"r²SCAN+rVV10": -1.32, "rev-vdW-DF2": -1.14, "optB88-vdW": -1.32, "HSE06-D3(BJ)": -1.41, "ωB97M-V": -1.18, "spread": "0.27 eV (20%)"}, "reaction_energy_with_the_by_product_in_the_gas_eV": {"r²SCAN+rVV10": -0.74, "rev-vdW-DF2": -0.6, "optB88-vdW": -0.65, "HSE06-D3(BJ)": -0.89, "ωB97M-V": -0.74, "spread": "0.29 eV (39%)"}, "desorption_barrier_of_the_by_product_eV": {"r²SCAN+rVV10": 0.91, "rev-vdW-DF2": 0.84, "optB88-vdW": 0.99, "HSE06-D3(BJ)": 0.87, "ωB97M-V": 0.86, "spread": "0.15 eV (16%)"}, "vibrations": "calculated", "log10_prefactor_per_second_at_250_C": 12.5, "notes_on_the_results": {"doubts": ["Its top is that of an earlier step, on the one way that DFT traced back from its path's start, and another way might be lower."]}}, "log10_rate_of_the_fastest_reaction_per_site_per_second": {"r²SCAN+rVV10": [3.4, 4.3, 4.3], "rev-vdW-DF2": [4.2, 4.3, 4.3], "optB88-vdW": [2.4, 4.3, 4.3], "HSE06-D3(BJ)": [3.7, 4.3, 4.3], "ωB97M-V": [3.2, 4.3, 4.3], "spread": [1.8, 0.0, 0.0]}, "other_reactions": [{"equation": "N–H* + AlMe₂(OiPr) → N–AlMe(OiPr)* + CH₄", "r²SCAN+rVV10": {"top_eV": -0.72, "reaction_energy_with_the_by_product_in_the_gas_eV": -2.37}}]}}, "comparison": {"about": "These are calculated steps on ideal slabs, and no forecast of whether or where a film grows, even where the methods agree. A rule that we built on such steps called 22 of 50 published cases of selective deposition rightly (44%), where always saying “no selectivity” gets 25. What follows comes from the same states as the rates above. The precursor's uptake is how often an empty site gains it for at least a second. Where the bound molecule stays that long, every collision is assumed to count, less any that a calculated saddle before that state turns back. Otherwise it's the collisions times the chance of its likeliest reaction that leaves its central atom there. It has a range where a product can fall back or carry that atom off, or where the whole molecule, if it ignored its neighbours, would fill most sites but leaves within a second, as the further step that uses that state up takes a second or no time. Where r²SCAN+rVV10 has a by-product leave within that second, its calculated exit is the further step, and gives no range.", "log10_of_the_precursor's_uptake_on_Cu(111)_over_that_on_Si₃N₄": {"r²SCAN+rVV10": [0.0, 0.0, 0.0], "rev-vdW-DF2": [-0.4, "-1.3 to 0.0", "-1.9 to -0.4"], "optB88-vdW": [-0.1, -0.6, "-1.3 to -0.2"], "spread": [0.4, 1.3, 1.9]}, "at_250_C": "By r²SCAN+rVV10, on Cu(111) the precursor is taken up by reacting (AlMe₂(OiPr) → C₅H₁₂AlO* + H*, by C–H scission), at about 10^4 s⁻¹. On Cu(111) that holds only if the H that it loses doesn't return. On Si₃N₄ the precursor is taken up by reacting (N–H* + AlMe₂(OiPr) → N–AlMe₂* + iPrOH), at about 10^4 s⁻¹. Its calculated uptake is within tenfold on the two by r²SCAN+rVV10 and optB88-vdW, but left undecided between the two by rev-vdW-DF2. It's over 1 s⁻¹ on both by all 3 methods."}, "run_times": {"about": "Measured hours of all the calculations that this pair draws on, most of which other records share. A card is a GPU.", "programs": ["dft", "dft", "PET-MAD-S 1.6.0", "simple-dftd3 1.7"], "r²SCAN+rVV10": {"core_hours": 488.4}, "rev-vdW-DF2": {"core_hours": 52.18}, "optB88-vdW": {"core_hours": 52.28}, "HSE06-D3(BJ)": {"core_hours": 10.36, "card_hours": 0.01}, "ωB97M-V": {"core_hours": 22.52, "card_hours": 0.01}, "searches, and other runs": {"core_hours": 187.68, "card_hours": 0.06}}}